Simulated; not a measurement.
{"formula": "K2Hf3OF12", "space_group": "R-3m", "property": "lattice thermal conductivity", "of": {"temperature_K": 600}, "method": {"name": "the phonons' Boltzmann equation with three-phonon, four-phonon and isotope scattering, and wave-like tunnelling between branches, on forces from r²SCAN", "program": "The DFT code, phono3py 4.13 and FourPhonon 1.3, with our own scripts for the force constants", "known_error": "In our test of r²SCAN near 300 K on 7 crystals with such strongly damped phonons, it was typically a factor of 1.4 from the measured value, and mostly too low."}, "notes": ["The conductivity is a mean over directions, for the perfect lattice as it is at 0 K, whether or not that survives to this temperature.", "The force constants were fitted to the forces in 40 randomly displaced supercells, with Born charges found by perturbation theory with r²SCAN.", "The strongest bonds set the cubic forces' share, which says little of a loosely held atom.", "The carriers' medians are weighted by the heat that each mode carries, and that of the free path needn't be the product of the other two. These medians follow whichever modes still carry the heat, so more scattering can raise them.", "Branches are counted from the lowest at each wavevector.", "The phonons' mesh has 225 wavevectors, and a listed mode's share of the heat is that of all its equivalent wavevectors together. The modes nearest Γ also stand for the longer waves that the mesh misses, so their shares, and those of the lowest frequencies, depend on the mesh.", "Tunnelling between branches is in the conductivity, and is left out of the shares of the heat and of the medians.", "Wavevectors q are in the reciprocal axes of the conventional cell.", "The values leave out spin–orbit coupling.", "The remaining notes are on the crystal's structure and ground state.", "The gap of a halide in r²SCAN is typically 25 to 35% too narrow, by our tests."], "caution": "Some of these results are doubtful; see the notes after them.", "structure": {"cell": {"a": 7.648, "c": 28.713}, "sites": [["K", "3a", 0, 0, 0], ["K", "3b", 0, 0, 0.5], ["K", "6c", 0, 0, 0.1378], ["Hf", "18h", 0.1513, 0.8487, 0.2711], ["O", "6c", 0, 0, 0.2862], ["F", "18f", 0.3493, 0, 0], ["F", "18h", 0.1118, 0.8882, 0.5921], ["F", "18h", 0.1445, 0.8555, 0.2023], ["F", "18h", 0.1619, 0.8381, 0.9233]], "relaxed_in": "r²SCAN", "starting_structure": "a measured one from the Crystallography Open Database"}, "values": {"conductivity_W_per_m_K": 1.1, "conductivity_by_axis_W_per_m_K": {"a": 1.3, "b": 1.3, "c": 0.65}, "isotopically_pure_conductivity_W_per_m_K": 1.1, "conductivity_in_100_nm_grains_W_per_m_K": 1.0, "conductivity_by_axis_within_one_100_nm_grain_W_per_m_K": {"a": 1.2, "b": 1.2, "c": 0.63}, "frequency_below_which_heat_is_carried_in_100_nm_grains_cm-1": {"50%": 55, "90%": 171}, "percent_of_heat_by_the_lowest_three_branches_in_100_nm_grains": 63, "lattice_thermal_diffusivity_mm2_per_s": 0.36, "isochoric_heat_capacity_MJ_per_m3_K": 2.93, "heat_carriers": {"median_free_path_nm": 7.9, "median_speed_km_per_s": 2.2, "median_lifetime_ps": 2.5, "percent_of_heat_capacity_that_carries_half_the_heat": 0.41}, "frequency_below_which_heat_is_carried_cm-1": {"50%": 54, "90%": 152}, "percent_of_heat_by_frequency_cm-1": {"0 to 50": 37, "50 to 100": 49, "100 to 150": 3, "150 to 200": 3, "200 to 250": 1, "250 to 300": 1, "300 to 350": 1, "over 350": 4}, "percent_of_heat_by_branch": {"1": 17, "2": 21, "3": 27, "4": 4, "5": 7, "6": 2, "7 to 108": 22}, "modes_that_carry_the_most_heat": [{"branch": 3, "at": "q = (1/5, 0, 0)", "equivalent_wavevectors": 6, "frequency_cm-1": 54, "speed_km_per_s": 4.9, "lifetime_ps": 3.0, "percent_of_heat": 7.2}, {"branch": 3, "at": "q = (1/5, 0, 1/3)", "equivalent_wavevectors": 6, "frequency_cm-1": 55, "speed_km_per_s": 4.9, "lifetime_ps": 3.2, "percent_of_heat": 6.5}, {"branch": 2, "at": "q = (1/5, 0, 0)", "equivalent_wavevectors": 6, "frequency_cm-1": 29, "speed_km_per_s": 2.6, "lifetime_ps": 6.7, "percent_of_heat": 4.4}, {"branch": 3, "at": "q = (1/5, 0, 2/3)", "equivalent_wavevectors": 6, "frequency_cm-1": 56, "speed_km_per_s": 4.6, "lifetime_ps": 2.9, "percent_of_heat": 4.0}, {"branch": 3, "at": "q = (0, 1/5, 1/3)", "equivalent_wavevectors": 6, "frequency_cm-1": 55, "speed_km_per_s": 4.5, "lifetime_ps": 2.4, "percent_of_heat": 4.0}, {"branch": 2, "at": "q = (0, 1/5, 1/3)", "equivalent_wavevectors": 6, "frequency_cm-1": 30, "speed_km_per_s": 2.5, "lifetime_ps": 6.6, "percent_of_heat": 3.4}, {"branch": 2, "at": "q = (1/5, 0, 1/3)", "equivalent_wavevectors": 6, "frequency_cm-1": 31, "speed_km_per_s": 2.6, "lifetime_ps": 5.3, "percent_of_heat": 3.1}, {"branch": 1, "at": "q = (1/5, 0, 0)", "equivalent_wavevectors": 6, "frequency_cm-1": 22, "speed_km_per_s": 2.3, "lifetime_ps": 5.8, "percent_of_heat": 3.0}], "heat_capacity_weighted_anharmonic_linewidth_percent_of_frequency": 7.8, "cubic_forces_at_classical_thermal_displacements_percent_of_harmonic": 22, "four_phonon_percent_of_heat_carrying_phonons_scattering": 14, "tunnelling_percent_of_conductivity": 52}, "ground_state": {"method": "r²SCAN", "program": "dft", "energy_above_hull_meV_per_atom": 0, "magnetic_order": "none"}, "notes_on_the_results": {"notes": ["The conductivity would be 9% higher without four-phonon scattering, and unchanged in the relaxation-time approximation.", "Our own correction for the longest sound waves, which phono3py's mesh samples poorly, gives 8% of the conductivity.", "The grains' walls are taken to scatter every phonon. The conductivity in grains includes 0.55 W/(m K) of tunnelling, which was calculated again with the walls' scattering added to the modes' widths. The values by axis within one grain include tunnelling.", "Tunnelling isn't calculated again for the mean values without four-phonon scattering and with one isotope of each element, but is held at 0.55 W/(m K).", "By the fitted force constants, the lowest optical mode at Γ is 58 cm⁻¹, moving the atoms mostly perpendicular to c, with 71% of its kinetic energy on Hf and 26% on F; and the lowest mode of the waves that double the cell, at q = (0, 0, 3/2), is 27 cm⁻¹, moving the atoms mostly perpendicular to c, with 68% of its kinetic energy on Hf and 27% on F. Under 40 cm⁻¹ the fit can be off by tens of cm⁻¹, and can hide a weak instability. A mode can be low because its atoms are heavy, so these shares needn't show which atom is held most loosely.", "At 600 K its phonons are strongly damped. Heat then also shifts their frequencies, which is left out, and can change the value by a third or more.", "A separate calculation of its harmonic spectrum, by frozen waves, found no imaginary mode at its own wavevectors."]}, "run_times": {"this_property": ["Drawing of randomly displaced supercells: 3 s on 4 vCPUs (Intel Xeon).", "r²SCAN single point, 44 runs: from 10 s (108 atoms, 2 k-points) to 86 s (180 atoms, 6 k-points) on 16 vCPUs, summing to 21 min.", "r²SCAN DFPT permittivity and Born charges with their ground state (36 atoms, 25 k-points, further k-points of its own for the field's response): 21 s on 16 vCPUs (AMD EPYC).", "phono3py and FourPhonon, phonon Boltzmann transport with three-phonon scattering and randomly sampled four-phonon processes, after a fit of force constants to given forces (36 atoms, 225 three-phonon q-points): 6.8 min on 16 vCPUs (AMD EPYC).", "Together these used 7.6 vCPU-hours."]}}